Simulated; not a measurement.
{"formula": "Cs3Ge2S4", "space_group": "C2/c", "property": "electric field gradients and quadrupole couplings", "method": {"name": "r²SCAN+rVV10", "program": "dft", "known_error": "In our tests on 74 crystals, 83 quadrupole couplings of various elements lay typically 10% from the measured ones, and within 25% four times in five, though small ones can be far off."}, "notes": ["The gradients are for atoms at rest. Vzz is the tensor's principal value of largest size. A coupling is the size of eQVzz/h, for the isotope's tabulated quadrupole moment Q (Stone, IAEA, INDC(NDS)-0833, 2021). A site's number counts its element's sites in the structure's order."], "caution": "Some of these results are doubtful; see the notes after them.", "values": {"sites": {"Cs1": {"Vzz_1e21_V_per_m2": -8.17, "asymmetry": 0.1, "isotope": "133Cs", "quadrupole_coupling_size_MHz": 0.678, "highest_NQR_line_MHz": 0.145}, "Cs2": {"Vzz_1e21_V_per_m2": 4.64, "asymmetry": 0.67, "isotope": "133Cs", "quadrupole_coupling_size_MHz": 0.385, "highest_NQR_line_MHz": 0.079}, "Ge": {"Vzz_1e21_V_per_m2": -10.3, "asymmetry": 0.74, "isotope": "73Ge", "quadrupole_coupling_size_MHz": 48.9, "highest_NQR_line_MHz": 7.77}, "S1": {"Vzz_1e21_V_per_m2": -10.7, "asymmetry": 0.74, "Vzz_axis": "at 85° to its shortest bond (to Ge)", "isotope": "33S", "quadrupole_coupling_size_MHz": 18.0, "highest_NQR_line_MHz": 9.77}, "S2": {"Vzz_1e21_V_per_m2": 13.3, "asymmetry": 0.16, "Vzz_axis": "towards a neighbouring Ge", "isotope": "33S", "quadrupole_coupling_size_MHz": 22.3, "highest_NQR_line_MHz": 11.2}}}, "structure": {"cell": {"a": 12.693, "b": 10.567, "c": 9.551, "beta": 103.01}, "sites": [["Cs", "4e", 0, 0.128, 0.25], ["Cs", "8f", 0.1456, 0.3597, 0.6519], ["Ge", "8f", 0.1841, 0.1203, 0.9327], ["S", "8f", 0.1345, 0.3103, 0.0313], ["S", "8f", 0.1797, 0.0385, 0.5838]], "relaxed_in": "r²SCAN+rVV10", "starting_structure": "a guess, made by putting other elements into a known structure and scaling its cell"}, "ground_state": {"method": "r²SCAN+rVV10", "program": "dft", "energy_above_hull_meV_per_atom": 177, "magnetic_order": "none"}, "notes_on_the_results": {"notes": ["By Löwdin's projections, S1's p orbital along the axis of Vzz holds 1.72 electrons, and the two across it 1.42 each on average; S2's p orbital along the axis of Vzz holds 1.29 electrons, and the two across it 1.66 each on average. These counts move charge from anions to cations, so they compare only between sites with like neighbours, and to about 0.03 electron. In our tests such counts followed large changes of a gradient, but not always those of about 10%.", "At Cs1, Cs2 and Ge, a coarser mesh of k-points may change the gradient by up to a quarter, or by 0.04 × 10²¹ V/m² where it is small.", "The remaining notes are on the crystal's structure and ground state.", "The crystal's relaxation moved far from the starting structure."]}, "run_times": {"this_property": ["r²SCAN+rVV10 single point with electric field gradients, 2 runs (18 atoms): 42 s (320 k-points) and 43 s (144 k-points) on 16 vCPUs (Intel Xeon).", "r²SCAN+rVV10 single point (18 atoms, 144 k-points): 40 s on 16 vCPUs (Intel Xeon).", "Together these used 33 vCPU-minutes."]}}